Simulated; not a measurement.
{"material": "Hf0.75Zr0.25O2 with Y on 12.5% of the cation sites and compensating vacancies on 3.12% of the O sites, stress-free", "series": ["Fluorite oxides with 4 Y on cation sites and 2 anion vacancies, in a cell of 32 formula units, stress-free: the host changes", "Hf0.75Zr0.25O2 with 4 X on cation sites and 2 anion vacancies, in a cell of 32 formula units, stress-free: the element X changes", "Hf0.75Zr0.25O2 with 2n Y on cation sites and n anion vacancies, in a cell of 32 formula units, stress-free: the number n changes"], "method": "Plane-wave PAW DFT in our DFT code, with static nuclei, in a neutral periodic cell of 32 formula units, Hf21Zr7Y4O62. Structures were searched with the learned potential PET-MAD, which also proposed the steps, and relaxed on r²SCAN+rVV10's forces at the k-point (¼, ¼, ¼). Values in r²SCAN, PBEsol and LDA are each relaxed again in that functional, on its own lattice, and HSE06's are single points on the r²SCAN+rVV10 structures. Energies, gaps and charges are taken on four k-points that include Γ, after a search for lower electronic states, which also tries spin in the main method, and in the others if the gap is narrow. A gap is between the last filled and the first empty level there, a defect's included. The smooth cutoff is centred at 570 eV, or 510 eV in HSE06. The cell's edges are free and its angles held. The polar phase's long axis is a, its polar and spacer layers alternate along b, and its polar axis is c. Space groups are those of the pure oxides. The starting state was tested for a plateau by relaxing its atoms further, towards 0.001 eV/Å, and then its cell if they moved, and any fall of over 0.5 meV per formula unit was kept. The reversed states and any minimum on a route weren't tested so. The cations are in one fixed quasi-random arrangement. Coordinations are Hoppe's effective ones, with their weighted bond lengths. The dopants' and vacancies' sites aren't searched again in the reversed state, so it can differ in energy. Uniform reversal is a climbing elastic band on which the rows of anions along c are held in step, as is the ions' net shift along a and b. The atoms are otherwise free. A barrier is its top over the starting state. That top wasn't tested for a second unstable direction, so a lower way may lie beside it. The polarisation is half the charge that a reversal moves along c, by Berry phases. Those phases, and the images' and the reversed state's energies, are at (¼, ¼, ¼). The steepest slope is the field along c at which the band's own path would run downhill throughout. Nothing is relaxed in a field, so it only estimates the intrinsic coercive field. Real films switch by nuclei and moving walls, at lower fields. The free path holds no atoms, and its barrier depends on the cell's size. It was searched with PET-MAD, on which its way between the saddles rests. The other methods have only the saddle that is highest in the main one.", "known_errors": ["The checks against measurements give mean differences, for r²SCAN+rVV10 unless another method is named. Our marks were set beforehand. A value's is in brackets, and changes between compositions or stresses have to be within 50% of their size, with 80% going the right way.", "The polarisation by the tetragonal route, against spontaneous ones inferred from Y-doped HfO2 films: 12% off on 3 values (mark 20%). This met our marks.", "That polarisation, against √3 times the remanent one of (111) HfO2 films with Ce, Y or Zr: 2.1 times as large on 5 values (mark 20%); the changes are 46% off; 2 of 2 go the right way. This missed our marks. A remanent value counts only the part of a film that is polar and switches.", "The steepest slope of a uniform reversal's energy against its polarisation, on the route where it's least, against the coercive fields along c of (111) HfO2 films with Ce, Y or Zr: 7.7 times as large on 5 values (mark 50%). This missed our marks. Films switch by nuclei and moving walls.", "Barriers have no measured values. Other dopants weren't checked, nor the effects of vacancies or strain.", "VASP's r²SCAN+rVV10 differs by 4% on 22 barriers (of 74 meV per formula unit on average).", "In undoped crystals, on 24 barriers (of 106 meV per formula unit on average), the differences from the RPA are 5% for r²SCAN+rVV10, 7% for r²SCAN, 5% for PBEsol, 9% for LDA and 12% for HSE06.", "The free path is searched twice, the second time harder, and the lower sound one is kept. ", "Our DFT code warns that the Berry phases' mesh is coarse, but 2×2×4 k-points changed 15 polarisations by 0.3% at most.", "Another quasi-random arrangement of the dopants changed 48 uniform barriers by 11% on average, and 37 meV per formula unit at most."], "doubts": ["Some of these results are doubtful; see the notes after them."], "starting_state": {"r²SCAN+rVV10": {"a_b_c_A": [5.251, 5.067, 5.116], "volume_per_cation_site_A3": 34.03, "by_element": {"Y": {"coordination": 6.8, "bond_A": 2.286, "bader_charge_e": 2.25}, "Hf": {"coordination": 6.5, "bond_A": 2.124, "bader_charge_e": 2.72}, "Zr": {"coordination": 6.5, "bond_A": 2.142, "bader_charge_e": 2.68}, "O": {"coordination": 3.4, "bond_A": 2.141, "bader_charge_e": -1.37}}, "mean_anion_shifts_from_fluorite_A": {"tetragonal_along_a": 0.308, "polar_along_c": 0.239, "antipolar_along_c": 0.235}}, "gap_eV": {"r²SCAN+rVV10": 4.26, "HSE06": 5.39}}, "uniform_reversal": {"by the tetragonal structure": {"motion": "The threefold oxygens go back through their fluorite sites, and the same layers end polar.", "barrier_meV_per_formula_unit": {"r²SCAN+rVV10": 35.1, "r²SCAN": 37.3, "PBEsol": 32.7, "HSE06": 33.4}, "polarisation_uC_per_cm2": {"r²SCAN+rVV10": 37.0, "r²SCAN": 36.3, "PBEsol": 37.5}, "steepest_slope_as_a_field_there_and_back_MV_per_cm": {"r²SCAN+rVV10": [8.2, 3.3], "r²SCAN": [8.8, 2.4], "PBEsol": [7.6, 3.3]}, "reversed_state's_energy_meV_per_formula_unit": {"r²SCAN+rVV10": 32.4, "r²SCAN": 32.8, "PBEsol": 30.0}, "r²SCAN+rVV10": {"band": "It began as a straight one by the undistorted tetragonal structure, since a band by way of the relaxed tetragonal minimum was higher.", "anions'_mean_travel_against_the_cations_A": 0.406, "effective_charge_of_an_anion_over_that_travel_e": -2.0, "images": {"charge_switched_uC_per_cm2": [0.0, 4.5, 9.6, 15.3, 21.8, 28.2, 34.3, 41.3, 48.5, 56.2, 63.6, 68.8, 74.0], "energy_meV_per_formula_unit": [0.0, 3.6, 12.0, 20.9, 25.3, 23.5, 19.3, 18.1, 23.8, 31.8, 35.0, 34.0, 32.4], "largest_force_left_eV_per_A": 0.04}}, "top": {"r²SCAN+rVV10": {"a_b_c_A": [5.21, 5.096, 5.103], "volume_per_cation_site_A3": 33.87, "by_element": {"Y": {"coordination": 7.0, "bond_A": 2.284, "bader_charge_e": 2.25}, "Hf": {"coordination": 6.5, "bond_A": 2.129, "bader_charge_e": 2.73}, "Zr": {"coordination": 6.5, "bond_A": 2.143, "bader_charge_e": 2.69}, "O": {"coordination": 3.3, "bond_A": 2.146, "bader_charge_e": -1.37}}, "mean_anion_shifts_from_fluorite_A": {"tetragonal_along_a": 0.247, "polar_along_c": -0.105, "antipolar_along_c": -0.097}}, "gap_eV": {"r²SCAN+rVV10": 4.41, "HSE06": 5.53}}}, "with the layers changing roles": {"motion": "The spacer layers turn polar as the polar ones turn into spacers. Halfway is the Pbcn structure, or the tetragonal one where the antipolar shift vanishes.", "barrier_meV_per_formula_unit": {"r²SCAN+rVV10": 46.4, "r²SCAN": 45.5, "PBEsol": 44.3, "HSE06": 42.8}, "polarisation_uC_per_cm2": {"r²SCAN+rVV10": 41.6, "r²SCAN": 40.2, "PBEsol": 41.6, "LDA": 42.0}, "steepest_slope_as_a_field_there_and_back_MV_per_cm": {"r²SCAN+rVV10": [7.9, 2.2], "r²SCAN": [8.6, 2.4], "PBEsol": [7.6, 1.7], "LDA": [7.3, 3.8]}, "reversed_state's_energy_meV_per_formula_unit": {"r²SCAN+rVV10": 42.4, "r²SCAN": 41.0, "PBEsol": 41.6, "LDA": 45.0}, "antipolar_shift_near_halfway_A": {"r²SCAN+rVV10": 0.03, "r²SCAN": 0.03, "PBEsol": 0.03, "LDA": 0.03}, "r²SCAN+rVV10": {"anions'_mean_travel_against_the_cations_A": 0.462, "effective_charge_of_an_anion_over_that_travel_e": -1.97, "images": {"charge_switched_uC_per_cm2": [0.0, 3.4, 6.5, 10.2, 14.1, 18.0, 22.6, 27.1, 31.9, 37.0, 43.2, 48.4, 53.8, 59.1, 63.7, 68.0, 71.3, 76.0, 79.6, 83.2], "energy_meV_per_formula_unit": [0.0, 1.8, 6.0, 12.2, 18.5, 23.6, 26.9, 27.7, 27.0, 26.6, 30.4, 35.8, 40.6, 44.3, 46.2, 46.3, 45.0, 43.3, 42.4], "largest_force_left_eV_per_A": 0.08}}, "top": {"r²SCAN+rVV10": {"a_b_c_A": [5.236, 5.101, 5.103], "volume_per_cation_site_A3": 34.08, "by_element": {"Y": {"coordination": 6.8, "bond_A": 2.283, "bader_charge_e": 2.25}, "Hf": {"coordination": 6.4, "bond_A": 2.124, "bader_charge_e": 2.73}, "Zr": {"coordination": 6.2, "bond_A": 2.128, "bader_charge_e": 2.68}, "O": {"coordination": 3.3, "bond_A": 2.14, "bader_charge_e": -1.37}}, "mean_anion_shifts_from_fluorite_A": {"tetragonal_along_a": 0.278, "polar_along_c": -0.15, "antipolar_along_c": 0.152}}, "gap_eV": {"r²SCAN+rVV10": 4.29, "HSE06": 5.4}}}, "across the cation planes": {"motion": "The threefold oxygens go on through a plane of cations, by the Pbcm structure. That moves charge the opposite way to the other two routes.", "barrier_meV_per_formula_unit": {"r²SCAN+rVV10": 174.8, "r²SCAN": 182.8, "PBEsol": 170.4, "LDA": 171.7, "HSE06": 197.7}, "polarisation_uC_per_cm2": {"r²SCAN+rVV10": 70.4, "r²SCAN": 70.6, "PBEsol": 70.2, "LDA": 71.6}, "steepest_slope_as_a_field_there_and_back_MV_per_cm": {"r²SCAN+rVV10": [22.1, 29.9], "r²SCAN": [23.5, 30.9], "PBEsol": [23.0, 30.3], "LDA": [23.7, 29.9]}, "reversed_state's_energy_meV_per_formula_unit": {"r²SCAN+rVV10": 20.3, "r²SCAN": 20.8, "PBEsol": 18.9, "LDA": 18.7}, "r²SCAN+rVV10": {"anions'_mean_travel_against_the_cations_A": 0.767, "effective_charge_of_an_anion_over_that_travel_e": -2.01, "images": {"charge_switched_uC_per_cm2": [0.0, 6.6, 14.1, 23.3, 35.6, 50.7, 68.1, 88.0, 105.6, 117.6, 126.1, 133.6, 140.7], "energy_meV_per_formula_unit": [0.0, 8.3, 39.3, 80.5, 124.2, 162.2, 174.6, 161.7, 132.3, 110.5, 77.5, 31.3, 20.3], "largest_force_left_eV_per_A": 0.04}}, "top": {"r²SCAN+rVV10": {"a_b_c_A": [5.277, 5.007, 5.076], "volume_per_cation_site_A3": 33.53, "by_element": {"Y": {"coordination": 6.4, "bond_A": 2.277, "bader_charge_e": 2.24}, "Hf": {"coordination": 6.1, "bond_A": 2.11, "bader_charge_e": 2.71}, "Zr": {"coordination": 6.3, "bond_A": 2.141, "bader_charge_e": 2.67}, "O": {"coordination": 3.1, "bond_A": 2.121, "bader_charge_e": -1.36}}, "mean_anion_shifts_from_fluorite_A": {"tetragonal_along_a": 0.339, "polar_along_c": 0.607, "antipolar_along_c": 0.605}}, "gap_eV": {"r²SCAN+rVV10": 3.69, "HSE06": 4.79}}}}, "easiest_uniform_route": {"r²SCAN+rVV10": "by the tetragonal structure", "r²SCAN": "by the tetragonal structure", "PBEsol": "by the tetragonal structure", "HSE06": "by the tetragonal structure"}, "lowest_free_path_found": {"search": "PET-MAD relaxed 14 paths, towards 3 reversed states. The one that was kept, by its r²SCAN+rVV10 top, began as the route by the tetragonal structure, taken as a moving front. It has 2 high summits in PET-MAD, of which r²SCAN+rVV10 refined 1.", "barrier_meV_per_formula_unit": {"r²SCAN+rVV10": 32.8, "r²SCAN": 33.5, "PBEsol": 30.6, "HSE06": 30.6}, "note": "Its rows of oxygen are in step at its top, as at a saddle of uniform reversal, though a single atom can lead the motion there. That top is lower than the bands above found.", "r²SCAN+rVV10": {"barrier_eV_per_cell": 1.05, "rows_of_oxygen_at_the_top": {"under a fifth of the way": 0, "on their way": 1, "over four fifths of the way": 7}}, "top": {"r²SCAN+rVV10": {"a_b_c_A": [5.223, 5.091, 5.108], "volume_per_cation_site_A3": 33.95, "by_element": {"Y": {"coordination": 6.8, "bond_A": 2.279, "bader_charge_e": 2.25}, "Hf": {"coordination": 6.5, "bond_A": 2.128, "bader_charge_e": 2.73}, "Zr": {"coordination": 6.4, "bond_A": 2.14, "bader_charge_e": 2.68}, "O": {"coordination": 3.4, "bond_A": 2.145, "bader_charge_e": -1.37}}, "mean_anion_shifts_from_fluorite_A": {"tetragonal_along_a": 0.265, "polar_along_c": -0.142, "antipolar_along_c": -0.134}}, "gap_eV": {"r²SCAN+rVV10": 4.37, "HSE06": 5.51}}}, "changes": {"from": "Hf0.75Zr0.25O2, stress-free", "the barrier to uniform reversal by the tetragonal structure, in meV per formula unit": {"r²SCAN+rVV10": -38.3, "r²SCAN": -35.2, "PBEsol": -36.4, "HSE06": -36.3, "methods_agree_on_the_sign": "yes among these, but there is no value in LDA"}, "the barrier to uniform reversal with the layers changing roles, in meV per formula unit": "Not compared, as the two cases' bands pass by different structures halfway.", "the barrier to uniform reversal across the cation planes, in meV per formula unit": {"r²SCAN+rVV10": 17.0, "r²SCAN": 11.2, "PBEsol": 9.1, "LDA": 14.6, "HSE06": 7.0, "methods_agree_on_the_sign": "yes"}, "the barrier on the lowest free path found, in meV per formula unit": {"methods_agree_on_the_sign": "yes among these, but there is no value in LDA", "note": "The two paths lead to different reversed states, by different routes, which the methods can rank differently. The two paths differ in kind, as only one has its rows in step at its top."}, "the polarisation that reverses by the tetragonal structure, in μC/cm²": {"r²SCAN+rVV10": -16.8, "r²SCAN": -15.8, "PBEsol": -16.9, "methods_agree_on_the_sign": "yes among these, but there is no value in LDA"}, "the polarisation that reverses across the cation planes, in μC/cm²": {"r²SCAN+rVV10": 2.6, "r²SCAN": 1.7, "PBEsol": 2.9, "LDA": 4.5, "methods_agree_on_the_sign": "yes"}}, "r²SCAN+rVV10_structure_at_the_top_by_the_tetragonal_structure": {"cell_A": [[10.42, 0.0, 0.0], [0.0, 10.191, 0.0], [0.0, 0.0, 10.205]], "fractional_positions": {"Y": "0.9872 0.0072 0.0220; 0.2529 0.5105 0.2764; 0.4975 0.5002 0.5160; 0.4967 0.7531 0.7669", "Hf": "0.9921 0.0048 0.5256; 0.0027 0.2563 0.7708; 0.9887 0.5082 0.5276; 0.0180 0.7500 0.2743; 0.2517 0.0000 0.7730; 0.2333 0.2422 0.0031; 0.2403 0.2415 0.5241; 0.2585 0.5074 0.7734; 0.2388 0.7394 0.5312; 0.4902 0.0087 0.0254; 0.5131 0.2378 0.2779; 0.4991 0.2527 0.7793; 0.5174 0.5058 0.0069; 0.5165 0.7332 0.2515; 0.7662 0.0098 0.2798; 0.7632 0.0074 0.7704; 0.7348 0.2449 0.0317; 0.7393 0.2478 0.5309; 0.7579 0.5109 0.7735; 0.7424 0.7629 0.0093; 0.7340 0.7473 0.5178", "Zr": "0.0110 0.2528 0.2764; 0.9953 0.5099 0.0248; 0.0060 0.7424 0.7773; 0.2372 0.0065 0.2629; 0.2504 0.7556 0.0208; 0.4990 0.0141 0.5358; 0.7667 0.5121 0.2748", "O": "0.1365 0.1332 0.1437; 0.1041 0.1147 0.3937; 0.1437 0.1087 0.6415; 0.1097 0.1292 0.8890; 0.1185 0.3789 0.1263; 0.1616 0.3498 0.3817; 0.0832 0.3525 0.6164; 0.1547 0.3660 0.8691; 0.1456 0.6380 0.1443; 0.1106 0.6221 0.4040; 0.1324 0.6070 0.6508; 0.1146 0.6218 0.8981; 0.1089 0.8787 0.1424; 0.1744 0.8658 0.3871; 0.0849 0.8566 0.6278; 0.1493 0.8665 0.8818; 0.3842 0.1494 0.1421; 0.3619 0.1009 0.4006; 0.3937 0.1307 0.6555; 0.3521 0.1239 0.8948; 0.4058 0.3741 0.3600; 0.3377 0.3726 0.6418; 0.3970 0.3732 0.9094; 0.4055 0.5999 0.1417; 0.3708 0.6762 0.3897; 0.3724 0.6253 0.6428; 0.3614 0.6231 0.8998; 0.3601 0.8749 0.1722; 0.3406 0.8873 0.6297; 0.3872 0.8840 0.9065; 0.6365 0.1069 0.1529; 0.6142 0.1197 0.4064; 0.6389 0.1136 0.6532; 0.5972 0.1327 0.9077; 0.5775 0.3549 0.1282; 0.6687 0.3601 0.3766; 0.5938 0.3528 0.6385; 0.6553 0.3768 0.8872; 0.6541 0.6187 0.1366; 0.6211 0.6188 0.3829; 0.6461 0.6171 0.6405; 0.6194 0.6246 0.8909; 0.5824 0.8489 0.1010; 0.6439 0.8669 0.3589; 0.5870 0.8584 0.6046; 0.6515 0.8822 0.8705; 0.8794 0.1475 0.1533; 0.8609 0.1442 0.4020; 0.8934 0.1379 0.6471; 0.8482 0.1459 0.8926; 0.8399 0.3968 0.1163; 0.9218 0.4071 0.3655; 0.8378 0.3966 0.6203; 0.9137 0.4019 0.8663; 0.9036 0.6394 0.1488; 0.8645 0.6468 0.3959; 0.8881 0.6413 0.6449; 0.8615 0.6361 0.8974; 0.8312 0.8926 0.1274; 0.9204 0.9020 0.3649; 0.8302 0.9024 0.6078; 0.8965 0.8844 0.8661"}}, "notes_on_the_results": {"doubts": ["In LDA, the reversed state of the route by the tetragonal structure relaxed to a structure nearer to the tetragonal phase. It ended 0.27 Å rms from the pure tetragonal phase, with 1 atom over 0.7 Å from its sites, and 17% of the way to the monoclinic phase.", "In LDA no saddle was found near the free path's top, so it has no value there."]}, "run_times": ["tighter r²SCAN+rVV10 relaxations of the phases in our DFT code, 12 runs (94 atoms): 62 to 108 s each on 8 vCPUs (AMD EPYC 9755).", "one route's r²SCAN+rVV10 relaxations and elastic bands in our DFT code, with starts and steps from PET-MAD, 4 runs (94 atoms): 731 to 1,948 s each on 8 vCPUs (AMD EPYC 9755).", "a search for paths with PET-MAD, and its r²SCAN+rVV10 saddles in our DFT code, 2 runs (94 atoms): 1,044 to 1,173 s each on 16 vCPUs (AMD EPYC 9755, Intel Xeon 6975P-C).", "r²SCAN+rVV10 single points in our DFT code, with a search for lower electronic states and Bader charges (94 atoms): 2,134 s on 8 vCPUs (AMD EPYC 9755).", "the phases, bands and saddle relaxed again in r²SCAN, in our DFT code, with steps from PET-MAD (94 atoms): 2,153 s on 8 vCPUs (AMD EPYC 9755).", "tighter r²SCAN relaxations of the phases in our DFT code (94 atoms): 367 s on 8 vCPUs (AMD EPYC 9755).", "r²SCAN single points in our DFT code, with a search for lower electronic states (94 atoms): 1,174 s on 8 vCPUs (AMD EPYC 9755).", "the phases, bands and saddle relaxed again in PBEsol, in our DFT code, with steps from PET-MAD (94 atoms): 1,353 s on 8 vCPUs (AMD EPYC 9755).", "tighter PBEsol relaxations of the phases in our DFT code (94 atoms): 186 s on 8 vCPUs (AMD EPYC 9755).", "PBEsol single points in our DFT code, with a search for lower electronic states (94 atoms): 189 s on 8 vCPUs (AMD EPYC 9755).", "the phases, bands and saddle relaxed again in LDA, in our DFT code, with steps from PET-MAD (94 atoms): 2,985 s on 8 vCPUs (AMD EPYC 9755).", "tighter LDA relaxations of the phases in our DFT code (94 atoms): 184 s on 8 vCPUs (AMD EPYC 9755).", "LDA single points in our DFT code, with a search for lower electronic states (94 atoms): 144 s on 8 vCPUs (AMD EPYC 9755).", "HSE06 single points in our DFT code, with a search for lower electronic states, 3 runs (94 atoms): 14 to 70 s each on one H100.", "r²SCAN+rVV10 single points in our DFT code, with a search for lower electronic states and Berry phases (94 atoms): 3,025 s on 8 vCPUs (AMD EPYC 9755).", "r²SCAN single points in our DFT code, with a search for lower electronic states and Berry phases (94 atoms): 3,120 s on 8 vCPUs (AMD EPYC 9755).", "PBEsol single points in our DFT code, with a search for lower electronic states and Berry phases (94 atoms): 737 s on 8 vCPUs (AMD EPYC 9755).", "LDA single points in our DFT code, with a search for lower electronic states and Berry phases (94 atoms): 464 s on 8 vCPUs (AMD EPYC 9755).", "r²SCAN+rVV10 single points in our DFT code, with a search for lower electronic states, 2 runs (94 atoms): 303 to 321 s each on 8 vCPUs (AMD EPYC 9755)."]}